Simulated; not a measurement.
{"formula": "Bi4O4I3Cl", "space_group": "Amm2", "property": "spin–orbit splittings at the band edges", "method": {"name": "r²SCAN with spin–orbit coupling", "program": "dft", "known_error": "In our tests on 11 semiconductors with no atom heavier than tellurium, r²SCAN's split-off energies were typically 5% under the measured ones (in Carrier and Wei, arXiv:cond-mat/0403409), while its gaps are usually too narrow, and its spin splittings have had only one test against measurement (Sakano et al., arXiv:1205.3005)."}, "notes": ["The bands, and so the gap, were made self-consistent with spin–orbit coupling, with no atom moved.", "Coordinates of k are in the reciprocal axes of the conventional cell.", "The remaining notes are on the crystal's structure and ground state.", "The gap in r²SCAN+rVV10 is typically 20 to 30% too narrow, by our tests.", "With spin–orbit coupling a gap in r²SCAN+rVV10 is usually too narrow, so it needn't be nearer the real one than the gap without."], "structure": {"cell": {"a": 3.963, "b": 7.904, "c": 18.009}, "sites": [["Bi", "2a", 0, 0, 0], ["Bi", "2a", 0, 0, 0.4986], ["Bi", "4e", 0.5, 0.2469, 0.6359], ["O", "2b", 0.5, 0, 0.0696], ["O", "2b", 0.5, 0, 0.5656], ["O", "4d", 0, 0.2507, 0.0677], ["I", "2a", 0, 0, 0.2366], ["I", "4e", 0.5, 0.2458, 0.8964], ["Cl", "2a", 0, 0, 0.7122]], "relaxed_in": "r²SCAN+rVV10", "starting_structure": "a calculated one, made by putting other elements into a structure from the Materials Project or the Crystallography Open Database and relaxing it with the learned potential PET-OMat"}, "values": {"r²SCAN_gap_without_the_coupling_eV": 1.91, "r²SCAN_gap_with_the_coupling_eV": 1.49, "valence_top_at": "near k = (0.5, 0.03, 0.99)", "conduction_bottom_at": "near k = (0, 0.02, 0.98)", "valence_spin_splitting_meV": 26, "valence_spin_splitting_coefficient_α_eV_Å": 0.52, "conduction_spin_splitting_meV": 14, "conduction_spin_splitting_coefficient_α_eV_Å": 0.43}, "measured": ["Measured on Bi4ClI3O4 (alloy, P4/nmm): band gap 1.81 eV (optical absorption edge)."], "ground_state": {"method": "r²SCAN+rVV10", "program": "dft", "energy_above_hull_meV_per_atom": 12, "magnetic_order": "none"}, "notes_on_the_results": {"notes": ["Without the coupling, neither edge is a threefold level that lies clear of the other bands, so no split-off energy is given.", "Spins at the valence edge: the band's two branches lie 26 meV apart. The edge lies 0.025 Å⁻¹ from the zone-boundary point k = (0.5, 0, 1), where time reversal makes them meet, and 6.0 meV higher than the band there. Near that point they part by 2αk, with a linear coefficient α of 0.52 eV Å along [0 1 0], 0.14 along [1 0 0], and next to nothing at right angles to both. The spins keep mostly to one axis, along [1 0 0]. Their component along it makes up 95% of their squared length, with each direction of k weighted by its splitting squared. Rashba's pattern makes up 72% of the spins' squared length, with the same weights.", "Spins at the conduction edge: the band's two branches lie 14 meV apart. The edge lies 0.018 Å⁻¹ from the zone-boundary point k = (0, 0, 1), where time reversal makes them meet, and 3.5 meV lower than the band there. Near that point they part by 2αk, with a linear coefficient α of 0.43 eV Å across [0 0 1] and next to nothing along it. The spins circle round the point at right angles to k, in Rashba's pattern. Their component along any one axis makes up at most 53% of their squared length, with each direction of k weighted by its splitting squared. Rashba's pattern makes up 100% of the spins' squared length, with the same weights."]}, "run_times": {"this_property": ["r²SCAN single point, 2 runs (12 atoms): 9 s (32 k-points) and 29 s (128 k-points) on 4 vCPUs (Intel Xeon).", "r²SCAN single point with band energies (12 atoms, 32 k-points, bands at 65 k-points): 17 s on 16 vCPUs (Intel Xeon).", "r²SCAN single point with band energies, 2 runs (12 atoms, 32 k-points): 15 s (bands at 8 k-points) and 24 s (bands at 18 k-points) on 4 vCPUs (Intel Xeon).", "r²SCAN+SOC single point with band energies (12 atoms, 32 k-points, with a search for the band edges over many further k-points): 1.8 min on 16 vCPUs (Intel Xeon).", "Together these used 38 vCPU-minutes."]}}